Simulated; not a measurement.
{"step": "Ru(hfac)2(CO)2* → Ru(hfac)(CO)2* + hfac*", "covered_by": "O*, 8 in the cell, or 5.0 a nm²", "abbreviations": {"hfac": "hexafluoroacetylacetonate, C5HO2F6"}, "face": "Ru(0001)", "about": "Part of a network of reactions for the thermal atomic layer deposition of Ru on itself. The slab was cut from the crystal at rev-vdW-DF2's lattice (a = 2.711, c = 4.276 Å), and is 6.4 Å thick, with its lowest 50% of atoms held. In rev-vdW-DF2's tests of this slab with Cl, CO and an adatom, a finer k-mesh than the energies' moved an energy of adsorption by up to 0.01 eV (0.5%), a wider cell (where the site was the same) by 0.01 eV (0.6%), and more held layers by 0.07 eV (3.3%), where the percentages are of those energies' mean size.", "method": "Plane-wave PAW DFT in our DFT code. rev-vdW-DF2 made the structures and vibrations, from starts that learned potentials proposed, and r²SCAN+rVV10, optB88-vdW and RPBE are single points on those structures. optB88-vdW is close kin to rev-vdW-DF2, so their agreement shows little. RPBE has no dispersion, so it binds large fragments too weakly, to the slab and to each other. A star marks what is adsorbed. Energies are electronic, with no zero-point energy unless they say so. PET-MAD ran with D3 dispersion. The slab is Ru100, with its lowest 50 atoms held, in a cell of 1.59 nm² by 27.5 Å, with a dipole correction. Its k-mesh is 2×2 shifted for structures and 3×3 shifted for energies, which are extrapolated from a Gaussian smearing of 0.2 eV. Each energy had a search for lower electronic states. rev-vdW-DF2's also tested for a magnet, and the other methods have spin only where it found one. In a bond or a structure the slab's atoms are marked (s) and the layer's (l), and z is from the slab's highest atom under the layer alone. Atoms count as bonded within 1.22 times the sum of their covalent radii plus 0.1 Å, and hollows of different stacking aren't told apart. Wavenumbers are with the slab held still, so by the reduced mass the stretch of a bond to one of its atoms is too low, by up to about half where that atom is much the lighter. The layer is held still too, so the stretch of a heavy atom's bond to one of its light atoms can be several times too low. The layer's copies are spectators, and whatever the equation names is added to them. Every structure has that same count, which stay whole on the slab but are arranged anew, and its energy is taken against the layer alone, as its own search arranged it, which needn't be the lowest way. What is added can squeeze the spectators into the rest of a small cell, which can cost more than on a wide face at this coverage. Only a metal atom that is added, bare or in a complex, may bond to spectators, and not if one of its ligands is their like. Any other bond to one counts as another species, and so as another step. Whether such a layer would form, or last at a process's temperature, isn't tested here. Each reactant and product is at its lowest found, in a cell of its own with the whole layer. But Ru(hfac)2(CO)2* was sought by landing the free molecule, so a lower form may lie behind a barrier. A path may pass through such a form, and the values still count from the given one.", "the_layer_alone_in_rev-vdW-DF2": {"copies_by_their_bonds": {"O to 3 Ru": 8}}, "search": "The learned potential PET-MAD began 32 scans, tried tops in 48 further arrangements of the spectators, and refined the lowest. A further search put DFT's top on the clean face among the spectators. DFT tried only the lowest few paths, and a lower one may exist. Moves between sites, of the spectators too, are taken to be faster than the step.", "known_errors": ["Against 15 barriers of small molecules on Ru, Rh, Ir and NiAl, derived from measurements (three are those of functionals that match molecular beams, one of them RPBE), the mean absolute error was 0.41 eV (46% of the mean size) in rev-vdW-DF2, 0.50 (55%) in r²SCAN+rVV10, 0.35 (39%) in optB88-vdW and 0.16 (18%) in RPBE. On average rev-vdW-DF2 put the 7 from the gas 0.56 eV (77%) too low, the 5 splittings on the surface 0.29 eV (31%) too low and the 3 recombinations 0.28 eV (22%) too high. In rev-vdW-DF2, 29 differences between them of over 0.2 eV (0.87 on average) were 58% off, and 86% had the right sign. So rev-vdW-DF2 missed our pass mark (0.2 eV and 25%, with differences under 50% off and 85% right in sign). RPBE met it. Trends between faces are barely tested. No measured case had a halogen, a precursor or a large ligand, or was on Mo or a silicide.", "In all 26 whole reactions that were checked against tabulated enthalpies (of metal halides, carbonyls and RuO₄), all four methods put the way from the gaseous precursor to the film too far uphill, by a mean 1.6 to 1.9 eV a molecule (47% to 57% of the mean size). Their spread doesn't show this error, and how it's shared among the steps is unknown.", "That check is of clean faces. Among spectators only two values were checked, water's binding among O on Ru and CO's barrier to burning among O on Rh (with 0.44 of a layer, against the measured 0.5), and the mean absolute error was 0.18 eV (20% of the mean size) in rev-vdW-DF2, 0.33 (37%) in r²SCAN+rVV10, 0.18 (21%) in optB88-vdW and 0.27 (30%) in RPBE. These are too few for a pass.", "A lower arrangement may exist. A fragment that is no step's reactant has seldom had such a start.", "It found one for 1 of the 2 that had none.", "In 14 random cases with no spin in the narrower cells, VASP's r²SCAN+rVV10 gave the saddles' heights over their two ends within 0.008 eV of this program's on average (1.0% of their mean size), and 0.04 eV at worst."], "outcome": "The top is a saddle that was converged on DFT's forces, with a negative curvature along its mode. DFT relaxations from its two sides gave the structures before and after it. Those could stop at 0.05 eV/Å, so either may be a shelf and no true minimum. It's the highest point of a path of several stages, not all of which DFT followed. The reactants are still whole on both sides of this saddle, so it only changes how they're bound. ", "top_above_the_reactants_eV": {"covered": {"rev-vdW-DF2": 1.07, "r²SCAN+rVV10": 1.23, "optB88-vdW": 1.16, "RPBE": 1.02, "range": "0.21 eV, 19% of their mean size (0.16 eV without RPBE)"}}, "top_above_the_free_molecule_eV": {"covered": {"rev-vdW-DF2": -1.19, "r²SCAN+rVV10": -1.93, "optB88-vdW": -1.19, "RPBE": 2.63, "range": "4.56 eV, 263% of their mean size (0.74 eV without RPBE)", "signs": "differ, but only by RPBE's"}}, "rates": {"about": "By transition-state theory, at kT/h over the highest in free energy of the top and the two sides, with no tunnelling, diffusion or count of equivalent paths. Where two fragments meet, a constant is per site, and is to be multiplied by both coverages. The adsorbate's atoms vibrate harmonically on a rigid slab, with imaginary modes and those under 50 cm⁻¹ raised to that, which understates the entropy of what is loosely bound. They leave out the layer's own vibrations and the entropy of its arrangements. The products apart have no energy here, so no rise to them is counted.", "°C": [200, 300, 400], "forward": {"rev-vdW-DF2_zero_point_change_to_the_top_eV": -0.07, "rev-vdW-DF2_prefactor_over_the_top_at_300_°C_per_s": "1.8e+13", "log10_rate_constant_per_s": {"rev-vdW-DF2": [2.5, 4.5, 5.8], "r²SCAN+rVV10": [0.8, 3.0, 4.6], "optB88-vdW": [1.6, 3.7, 5.2], "RPBE": [3.1, 4.9, 6.2], "range": [2.3, 1.9, 1.6], "range_without_RPBE": [1.7, 1.5, 1.2]}}, "from_the_gas": {"about": "Of an ideal gas that is trapped at every collision, and then either leaves or takes this step, on 15 sites a nm². It assumes a free way to where the path begins, which may be a ready hole in the layer, so the real chance may be orders of magnitude lower.", "collisions_per_site_and_s_at_10_Pa": [3400.0, 3100.0, 2800.0], "log10_chance_per_collision_if_the_way_in_is_free": {"rev-vdW-DF2": [0.0, 0.0, 0.0], "r²SCAN+rVV10": [0.0, 0.0, 0.0], "optB88-vdW": [0.0, 0.0, 0.0], "RPBE": [-35.1, -30.2, -26.8], "range": [35.1, 30.2, 26.8], "range_without_RPBE": [0.0, 0.0, 0.0]}}}, "in_rev-vdW-DF2": {"apart": {"Ru(hfac)2(CO)2*": "Ru to 1 Ru; C to 2 Ru; O to 1 Ru (×3); C to 1 Ru (×3); F to 1 Ru"}, "along_the_path": {"before": {"eV_against_the_top_on_the_structures_mesh": -0.52, "parting_Ru1–O25_Å": 2.19, "bonded": "Ru to 2 Ru; C to 3 Ru; O to 1 Ru (×3); C to 1 Ru (×3)"}, "top": {"eV_against_the_top_on_the_structures_mesh": 0.0, "parting_Ru1–O25_Å": 2.21, "bonded": "Ru to 3 Ru; C to 2 Ru; O to 1 Ru (×2); C to 1 Ru (×3); O to 2 Ru"}, "after": {"eV_against_the_top_on_the_structures_mesh": -0.3, "parting_Ru1–O25_Å": 2.46, "bonded": "Ru to 3 Ru; C to 2 Ru; O to 1 Ru (×3); C to 1 Ru (×4)"}}, "at_the_top": {"bonds_to_the_slab_Å": {"Ru1–Ru(s)": [2.8, 2.86, 2.95], "C2–Ru(s)": [1.98, 2.26], "O3–Ru(s)": [2.23], "O20–Ru(s)": [2.09], "C21–Ru(s)": [2.23], "C22–Ru(s)": [2.28], "C24–Ru(s)": [2.18], "O25–Ru(s)": [2.16, 2.35]}, "own_bonds_Å": {"Ru1–C2": 2.06, "C2–O3": 1.24, "Ru1–C4": 1.86, "C4–O5": 1.15, "Ru1–O6": 2.11, "O6–C7": 1.27, "C7–C8": 1.4, "C8–C10": 1.39, "Ru1–O11": 2.11, "C10–O11": 1.27, "C10–C12": 1.55, "C12–F13": 1.35, "C12–F14": 1.35, "C12–F15": 1.35, "C7–C16": 1.54, "C16–F17": 1.35, "C16–F18": 1.35, "C16–F19": 1.34, "O20–C21": 1.35, "C21–C22": 1.44, "C22–C24": 1.48, "Ru1–O25": 2.21, "C24–O25": 1.41, "C24–C26": 1.53, "C26–F27": 1.36, "C26–F28": 1.35, "C26–F29": 1.35, "C21–C30": 1.53, "C30–F31": 1.34, "C30–F32": 1.4, "C30–F33": 1.35}, "bader_charge_e": -1.53, "bader_charges_e": {"Ru1": 1.02, "C2": 0.51, "O3": -1.06, "C4": 0.96, "O5": -1.08, "O6": -1.04, "C7": 0.81, "C8": 0.0, "C10": 0.8, "O11": -1.05, "C12": 1.78, "F13": -0.61, "F14": -0.61, "F15": -0.62, "C16": 1.79, "F17": -0.61, "F18": -0.62, "F19": -0.61, "O20": -1.01, "C21": 0.54, "C22": -0.11, "C24": 0.4, "O25": -1.01, "C26": 1.74, "F27": -0.62, "F28": -0.63, "F29": -0.63, "C30": 1.72, "F31": -0.61, "F32": -0.62, "F33": -0.63}, "work_function_eV": {"the_layer_alone": 5.69, "with_it": 5.67}, "wavenumbers_cm-1": "75i 15 21 24 29 48 53 54 62 67 70 76 85 91 94 102 107 119 121 136 138 160 164 180 190 195 220 236 244 252 258 267 301 302 311 334 343 347 362 366 378 387 396 417 443 461 464 470 483 491 496 505 511 514 546 561 567 570 588 615 628 652 674 701 718 721 745 755 777 795 813 883 930 933 961 1014 1048 1079 1102 1104 1111 1120 1122 1138 1151 1155 1178 1196 1203 1268 1275 1401 1426 1471 1518 1573 1982 3056 3170", "to_the_nearest_spectators_Å": ["F28–O(l) 2.83", "F33–O(l) 3.12", "F28–O(l) 3.18"]}}, "notes": ["On the clean face, the saddle's mode hardly changes the reacting Ru–O distance, so it's mainly another motion, such as a turn, a slide or an approach to the slab.", "The two faces' tops are bound in unlike ways, so their difference includes a change of path.", "In RPBE the reactant lies above the free molecule at this structure, so barriers and rates from that state mean little there."], "doubts": ["The barrier to getting through the layer from the gas has no estimate here, and may be what limits this step."], "run_times": ["a search for a fragment's layers with the learned potential PET-MAD (137 atoms): 3,325 s on 16 vCPUs (AMD EPYC).", "anneals by molecular dynamics, and relaxations with a learned potential, and not DFT (108 atoms): 91 s on one shared H100.", "relaxations with a learned potential, and not DFT (108 atoms): 1 s on one shared H100.", "rev-vdW-DF2 relaxation of a slab in our DFT code, 4 runs (108 atoms): 76 to 169 s each on 16 vCPUs (AMD EPYC).", "rev-vdW-DF2 single point on a slab in our DFT code, with a search for lower electronic states, 3 runs (108 atoms): 48 to 780 s each on 16 vCPUs (AMD EPYC).", "a search for a fragment's poses with the learned potential PET-MAD (133 atoms): 2,227 s on 16 vCPUs (AMD EPYC).", "a search for a step's saddles with the learned potential PET-MAD, 3 runs (133 to 141 atoms): 894 to 8,297 s each on 16 vCPUs (AMD EPYC, Intel Xeon).", "a search for a fragment's poses among spectators with the learned potential PET-MAD (141 atoms): 2,974 s on 16 vCPUs (Intel Xeon).", "rev-vdW-DF2 search for a saddle and its ends in our DFT code, with the learned potential PET-MAD choosing the steps (141 atoms): 3,907 s on 16 vCPUs (AMD EPYC).", "r²SCAN+rVV10 single point on a slab in our DFT code, with a search for lower electronic states, 2 runs (108 to 141 atoms): 284 to 524 s each on 16 vCPUs (AMD EPYC).", "optB88-vdW single point on a slab in our DFT code, with a search for lower electronic states, 2 runs (108 to 141 atoms): 93 to 178 s each on 16 vCPUs (AMD EPYC).", "RPBE single point on a slab in our DFT code, with a search for lower electronic states, 2 runs (108 to 141 atoms): 75 to 178 s each on 16 vCPUs (AMD EPYC, Intel Xeon).", "a run of our DFT code that needed more memory (141 atoms): 1,177 s on 16 vCPUs (Intel Xeon).", "rev-vdW-DF2 single point on a slab in our DFT code, with a search for lower electronic states (141 atoms): 710 s on 32 vCPUs (Intel Xeon).", "rev-vdW-DF2 force constants of an adsorbate by finite differences in our DFT code, 6 runs (141 atoms): 2,117 to 5,789 s each on 16 vCPUs (Intel Xeon)."]}